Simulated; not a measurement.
{"formula": "NaSbO3", "space_group": "Fd-3m", "property": "dielectric response", "method": {"name": "r²SCAN perturbation theory, at 0 K", "program": "dft", "known_error": "In our tests against measurements, in r²SCAN, electronic permittivities of main-group and closed-shell compounds were typically 4% too high (65 crystals), and static ones under 20 were 4% off (85, mostly measured at room temperature)."}, "notes": ["The indices and the reflectance, at normal incidence, hold well below the gap and above the vibrations, and the polarisability is by Clausius and Mossotti's relation.", "Tensors have x along a and y in the plane of a and b, and a Born tensor is that of the atom at its site's listed position, with a row for each direction of the field.", "The listed frequencies are harmonic, at Γ and transverse, with each degenerate set given once. Stability away from Γ wasn't calculated.", "The values leave out spin–orbit coupling.", "The remaining notes are on the crystal's structure and ground state.", "A real form can lie above another if it is made at high pressure or temperature. DFT can also misrank two forms, as r²SCAN puts rutile above anatase, and hcp Co above bcc.", "The gap in r²SCAN is typically 20 to 30% too narrow, by our tests."], "caution": "The crystal's structure or ground state is in some doubt; see the notes after the results.", "structure": {"origin_choice": 2, "cell": {"a": 10.261}, "sites": [["Na", "16c", 0, 0, 0], ["Sb", "16d", 0.5, 0.5, 0.5], ["O", "48f", 0.4236, 0.125, 0.125]], "relaxed_in": "r²SCAN", "starting_structure": "a calculated one from the Materials Project"}, "values": {"static_permittivity": 9.97, "electronic_permittivity": 3.19, "ionic_permittivity": 6.79, "refractive_index": 1.79, "principal_refractive_indices": [1.785, 1.785, 1.785], "birefringence": 0.0, "reflectance_below_the_gap": 0.079, "electronic_polarisability_Å3_per_formula_unit": 6.8, "static_permittivity_tensor": [[9.97, 0, 0], [0, 9.97, 0], [0, 0, 9.97]], "electronic_permittivity_tensor": [[3.19, 0, 0], [0, 3.19, 0], [0, 0, 3.19]], "born_charges_e": [{"site": "Na", "mean": 1.13, "tensor": [[1.13, -0.19, -0.19], [-0.19, 1.13, -0.19], [-0.19, -0.19, 1.13]]}, {"site": "Sb", "mean": 4.75, "tensor": [[4.75, 0.47, 0.47], [0.47, 4.75, 0.47], [0.47, 0.47, 4.75]]}, {"site": "O", "mean": -1.96, "tensor": [[-1.63, 0, 0], [0, -2.13, -0.95], [0, -0.95, -2.13]]}], "infrared_active_frequencies_cm-1": [122, 157, 224, 327, 441, 694], "permittivity_that_each_adds": [1.13, 0.83, 2.71, 0.01, 1.37, 0.74], "other_optical_frequencies_cm-1": [118, 120, 159, 178, 198, 217, 274, 278, 340, 344, 448, 468, 476, 490, 613, 763, 822], "highest_polar_longitudinal_frequency_cm-1": 798}, "measured": ["Measured on NaSbO3 (R-3): refractive index 1.75 (powder, commercial grade, about 95% pure).", "Measured on NaSbO3 (R-3): size of the birefringence 0.21 (at 589 nm, optically negative, rotary compensator)."], "ground_state": {"method": "r²SCAN", "program": "dft", "energy_above_hull_meV_per_atom": 40, "magnetic_order": "none"}, "notes_on_the_results": {"notes": ["Of the 6.79 that the ions add to the mean permittivity, 2.71 comes from the vibration at 224 cm⁻¹ (kinetic energy 65% Sb and 32% O), 1.37 from that at 441 cm⁻¹ (55% O and 44% Sb) and 1.13 from that at 122 cm⁻¹ (88% Na and 11% Sb). The polar vibrations' mean frequency, weighted by what each adds and taken over inverse squares, is 199 cm⁻¹.", "The lowest optical vibration's kinetic energy is 93% Na, and the highest one's 100% O.", "The structure's symmetry forbids piezoelectricity.", "The remaining notes are on the crystal's structure and ground state.", "The crystal lies 40 meV per atom above another structure of this formula, a measured one (COD 9005220) in space group R-3."]}, "run_times": {"this_property": ["r²SCAN DFPT Γ-point phonons, permittivity and Born charges with their ground state (20 atoms, 4×4×4 k-mesh, further k-points of its own for the field's response): 40 s on 16 vCPUs (Intel Xeon)."]}}